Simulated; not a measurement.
{"formula": "NaTlCa2I6", "space_group": "R3", "property": "relaxed structure and formation energy", "method": {"name": "r²SCAN+rVV10", "program": "our DFT code"}, "notes": ["A learned potential took the relaxation's first steps, and DFT finished it. No distortion of lower symmetry was looked for, except any that an order of spins or orbitals brings, so the crystal may be unstable against one.", "The values with spin–orbit coupling rest on a further run, with no atom moved. All the others leave it out. In our tests on six compounds, our DFT code and VASP differed by 0.01 eV per atom on average in the coupling's effect on the formation energy.", "The hull is built from a list of measured and predicted phases of these elements, in the same method. Most of those were relaxed by a learned potential and then loosely by DFT, which in a few left the potential's cell as it was.", "Without spin–orbit coupling, which lowers free atoms of Tl, Pb, Bi and Po, the cohesive energy is too high.", "A label such as Ca1 counts that element's sites, in the structure's order.", "The formation energy is relative to bcc Na, hcp Tl, fcc Ca and solid I₂.", "Our list of phases has no other structure of this formula, so none was compared.", "Without spin–orbit coupling, the gap in r²SCAN+rVV10 of a halide of Tl or Pb is typically about 10% too narrow.", "With spin–orbit coupling a gap in r²SCAN+rVV10 is usually too narrow, so it needn't be nearer the real one than the gap without."], "values": {"formation_energy_eV_per_atom": -1.506, "energy_above_hull_meV_per_atom": 46, "cohesive_energy_eV_per_atom": 3.17, "band_gap_eV": 3.82, "gap_is_direct": false, "least_direct_gap_eV": 3.88, "density_g_per_cm3": 4.36, "volume_Å3_per_atom": 40.68, "magnetic_order": "none", "formation_energy_with_spin_orbit_eV_per_atom": -1.474, "band_gap_with_spin_orbit_eV": 3.46, "least_direct_gap_with_spin_orbit_eV": 3.55, "dimensions_of_bonding": 3, "is_polar": true, "nearest_neighbours_Å": {"Ca–I": 3.09, "Na–I": 3.2, "Tl–I": 3.38}, "neighbours": {"Na": "6 I (3 at 3.20 and 3 at 3.26 Å) [NaI₆ octahedron, angles 80 to 103°]", "Tl": "6 I (3 at 3.38 and 3 at 3.55 Å) [TlI₆ octahedron, angles 78 to 109°]", "Ca1": "6 I (3 at 3.11 and 3 at 3.14 Å) [CaI₆ octahedron, angles 84 to 95°]", "Ca2": "6 I (3 at 3.09 and 3 at 3.15 Å) [CaI₆ octahedron, angles 85 to 93°]", "I1": "2 Ca at 3.11 and 3.15 Å, 1 Na at 3.20 Å and 1 Tl at 3.55 Å", "I2": "2 Ca at 3.09 and 3.14 Å, 1 Na at 3.26 Å and 1 Tl at 3.38 Å"}, "lowest_mixture_of_other_formulas": [{"formula": "TlCaI3", "space_group": "Cmcm", "share_of_atoms": 0.5, "formation_energy_eV_per_atom": -1.406, "structure_is_from": "the Materials Project"}, {"formula": "CaI2", "space_group": "P-3m1", "share_of_atoms": 0.3, "formation_energy_eV_per_atom": -1.849, "structure_is_from": "the Materials Project"}, {"formula": "NaI", "space_group": "Fm-3m", "share_of_atoms": 0.2, "formation_energy_eV_per_atom": -1.472, "structure_is_from": "the Materials Project"}], "energy_above_that_mixture_meV_per_atom": 46}, "structure": {"cell": {"a": 8.117, "c": 21.391}, "sites": [["Na", "3a", 0, 0, 0], ["Tl", "3a", 0, 0, 0.4896], ["Ca", "3a", 0, 0, 0.1941], ["Ca", "3a", 0, 0, 0.6881], ["I", "9b", 0.0266, 0.3394, 0.2703], ["I", "9b", 0.0631, 0.7191, 0.7683]], "relaxed_in": "r²SCAN+rVV10", "before_relaxation": {"source": "a calculated one from the Alexandria database", "space_group": "R3", "cell": {"a": 8.247, "c": 21.773}, "sites": [["Na", "3a", 0, 0, 0], ["Tl", "3a", 0, 0, 0.4911], ["Ca", "3a", 0, 0, 0.1948], ["Ca", "3a", 0, 0, 0.69], ["I", "9b", 0.0331, 0.3402, 0.2715], ["I", "9b", 0.0663, 0.7203, 0.7689]]}}, "notes_on_the_results": {"notes": ["Through its 6 I, Na shares a face with 1 Ca, edges with 3 Ca, and corners with 6 Tl and 3 Ca. Through its 6 I, Tl shares a face with 1 Ca, edges with 3 Ca, and corners with 6 Na and 3 Ca. Through its 6 I, Ca1 shares a face with 1 Na, edges with 3 Tl, and corners with 3 Na and 6 Ca (Ca–I–Ca 136 to 147°). Through its 6 I, Ca2 shares a face with 1 Tl, edges with 3 Na, and corners with 3 Tl and 6 Ca (Ca–I–Ca 136 to 147°).", "No moments survive from a start with parallel spins.", "The band gap is indirect, from a point near k = (0.16, 0.09, 0.23) to the zone-boundary point k = (0, 0, 1.5). The least direct gap lies at the zone-boundary point k = (0, 0, 1.5). Here k is in the reciprocal axes of the conventional cell."], "on_the_method": {"known_error": "On compounds with a large volume per atom in our tests, it missed measured formation enthalpies by 0.06 eV per atom and volumes by 1.7% on average. Its competing phases and elements may have used any of our builds. Put on one zero, their energies agreed within 0.13 meV per atom in nine of ten, but about one magnetic run in fifty ended in another state."}}, "run_times": {"relaxation_and_ground_state": ["The learned potential PET-MAD, first guess at the structure, which DFT may not use (10 atoms): 10 s on 4 vCPUs (AMD EPYC).", "Our DFT code, r²SCAN+rVV10 single point, 2 runs (10 atoms): 12 s (16 k-points) and 33 s (3×3×3 k-mesh, spin-polarised) on 4 vCPUs (Intel Xeon).", "Our DFT code, r²SCAN+rVV10 relaxation, 2 runs (10 atoms): 7 s (3×3×3 k-mesh, 5 steps) and 9 s (100 k-points, 2 steps) on 16 vCPUs.", "Our DFT code, r²SCAN+rVV10 single point with band energies (10 atoms, 3×3×3 k-mesh, bands at 44 k-points): 22 s on 16 vCPUs (Intel Xeon).", "Our DFT code, r²SCAN+rVV10 single point with band energies, 2 runs (10 atoms, 3×3×3 k-mesh): 34 s (bands at 22 k-points) and 38 s (bands at 26 k-points) on 4 vCPUs (Intel Xeon).", "Our DFT code, r²SCAN+rVV10+SOC single point with band energies, 2 runs (10 atoms, 16 k-points): 19 s (bands at 10 k-points) and 32 s (with a search for the band edges over many further k-points) on 16 vCPUs (Intel Xeon).", "Together these used 32 vCPU-minutes."]}}